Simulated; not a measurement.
{"material": "amorphous Si₀.₈Ta₀.₂O₁.₈N₀.₂ on GaN", "family": "amorphous insulators on GaN and silicon carbide", "design": {"channel": "GaN", "host": "Si", "guest": "Ta", "share": 0.2, "nitrogen": 0.1}, "what": "one periodic stack of amorphous Si₀.₈Ta₀.₂O₁.₈N₀.₂ and GaN(0001), with two interfaces", "formula": "Ga120Ta8H18N130O78Si32", "method": "Quenched from the melt with the learned potential PET-MAD, and partly relaxed in r²SCAN with the channel's inner planes held. The barriers use this stack's line-up, HSE06 edges for the channel, and dielectric-dependent PBE0 edges for the vibrating glass. The channel is two mirrored halves, whose backs are capped with hydrogen and face each other across a gap.", "check_against_measurements": {"summary": "Barriers for holes were compared with 18 photoemission values from three groups, mostly of simple oxides on GaN. A change of insulator within one group's values was 0.63 eV off, against 1.03 eV for predicting no change, but among the metal oxides alone it was hardly better than predicting no change. Barriers for electrons failed the same check (1.6 eV off, no better than no change), and oxynitrides, the interface's own dipole and the other properties are unchecked.", "properties": {"barrier for holes": {"bar": "missed, with an error in a change of 0.63 eV, where 0.5 was allowed and predicting no change gives 1.03", "least_change_taken_as_resolved": "0.65 eV"}}, "failed": {"barrier for electrons": "an error in a change of 1.63 eV, against a bar of 0.50 and 1.60 for predicting no change"}}, "known_limit": "Against 12 measured cases on GaN and SiC, ten of this method's conduction edges were within about 0.8 eV, as often high as low. MgO's was about 3 eV too low, and that of an oxide of Al and Ti 1.5 eV too high. So a change in the barrier for electrons between insulators was no better than predicting none.", "caveats": ["By our own rule, a cell is partly crystallised if its cations' strongest Bragg peak is over half a perfect crystal's. Glassy ones have 0.15 to 0.4 of it, and some lie between.", "The hybrid's gaps of these glasses can miss those of real films by about 2 eV either way. Silica's is 9.9 eV against a measured 8.9 (Afanas'ev and Stesmans, 2000), and MgO's barriers on GaN are 2.3 eV for holes and 0.1 for electrons, against a measured 1.2 and 2.8 (Supardan and colleagues, 2019)."], "against_photoemission": "This very pair wasn't compared. In the check's SiO₂ on GaN, the barrier for holes is within 0.1 eV of the median of 2 series of measurements (whose values span 1.2 eV). Nitrogen moves the valence edge, and this design may miss by another amount.", "quench_ps": 13.8, "partly_crystallised": false, "strongest_bragg_peak_of_the_cations": 0.206, "barriers_ev": {"electrons": 2.938, "holes": 1.323}, "r2scan_gap_at_one_k_point_ev": 0.046, "largest_force_left_ev_angstrom": 0.164, "structure_from_learned_potential": {"lattice_angstrom": [[9.567, 5.524, 0.0], [-9.567, 5.524, 0.0], [0.0, 0.0, 48.13]], "sites_fractional": [["Ga", 0.9986, 0.5018, 0.5826], ["Ga", 0.1633, 0.8379, 0.5803], ["Ga", 0.9966, 0.0056, 0.5834], ["Ga", 0.1582, 0.3342, 0.5874], ["Ga", 0.327, 0.6702, 0.5844], ["Ga", 0.3353, 0.172, 0.5812], ["Ga", 0.4956, 0.4995, 0.5827], ["Ga", 0.668, 0.8316, 0.5788], ["Ga", 0.503, 0.002, 0.5762], ["Ga", 0.6664, 0.3402, 0.5825], ["Ga", 0.841, 0.672, 0.5827], ["Ga", 0.8292, 0.1678, 0.5801], ["N", 0.1636, 0.6725, 0.5691], ["N", 0.334, 0.0023, 0.5701], ["N", 0.1672, 0.1719, 0.5717], ["N", 0.3266, 0.5018, 0.5719], ["N", 0.4971, 0.8319, 0.5695], ["N", 0.4985, 0.3349, 0.5683], ["N", 0.6676, 0.662, 0.5697], ["N", 0.8328, 0.0028, 0.5675], ["N", 0.6637, 0.1726, 0.5686], ["N", 0.8336, 0.5021, 0.5695], ["N", 0.002, 0.8441, 0.5687], ["N", 0.9976, 0.3335, 0.5696], ["Ga", 0.1661, 0.6667, 0.5287], ["Ga", 0.3322, 0.0004, 0.5278], ["Ga", 0.1659, 0.168, 0.5298], ["Ga", 0.3314, 0.4993, 0.5301], ["Ga", 0.4988, 0.8311, 0.528], ["Ga", 0.5004, 0.334, 0.5283], ["Ga", 0.6669, 0.6645, 0.5287], ["Ga", 0.8344, 0.0007, 0.5278], ["Ga", 0.668, 0.1693, 0.5277], ["Ga", 0.8339, 0.5004, 0.5289], ["Ga", 0.9994, 0.8348, 0.5283], ["Ga", 0.001, 0.3339, 0.5291], ["N", 0.0, 0.5, 0.5157], ["N", 0.1667, 0.8333, 0.5157], ["N", 0.0, 0.0, 0.5157], ["N", 0.1667, 0.3333, 0.5157], ["N", 0.3333, 0.6667, 0.5157], ["N", 0.3333, 0.1667, 0.5157], ["N", 0.5, 0.5, 0.5157], ["N", 0.6667, 0.8333, 0.5157], ["N", 0.5, 0.0, 0.5157], ["N", 0.6667, 0.3333, 0.5157], ["N", 0.8333, 0.6667, 0.5157], ["N", 0.8333, 0.1667, 0.5157], ["Ga", 0.0, 0.5, 0.475], ["Ga", 0.1667, 0.8333, 0.475], ["Ga", 0.0, 0.0, 0.475], ["Ga", 0.1667, 0.3333, 0.475], ["Ga", 0.3333, 0.6667, 0.475], ["Ga", 0.3333, 0.1667, 0.475], ["Ga", 0.5, 0.5, 0.475], ["Ga", 0.6667, 0.8333, 0.475], ["Ga", 0.5, 0.0, 0.475], ["Ga", 0.6667, 0.3333, 0.475], ["Ga", 0.8333, 0.6667, 0.475], ["Ga", 0.8333, 0.1667, 0.475], ["N", 0.1667, 0.6667, 0.4617], ["N", 0.3333, 1.0, 0.4617], ["N", 0.1667, 0.1667, 0.4617], ["N", 0.3333, 0.5, 0.4617], ["N", 0.5, 0.8333, 0.4617], ["N", 0.5, 0.3333, 0.4617], ["N", 0.6667, 0.6667, 0.4617], ["N", 0.8333, 1.0, 0.4617], ["N", 0.6667, 0.1667, 0.4617], ["N", 0.8333, 0.5, 0.4617], ["N", 0.0, 0.8333, 0.4617], ["N", 1.0, 0.3333, 0.4617], ["Ga", 0.1667, 0.6667, 0.4211], ["Ga", 0.3333, 1.0, 0.4211], ["Ga", 0.1667, 0.1667, 0.4211], ["Ga", 0.3333, 0.5, 0.4211], ["Ga", 0.5, 0.8333, 0.4211], ["Ga", 0.5, 0.3333, 0.4211], ["Ga", 0.6667, 0.6667, 0.4211], ["Ga", 0.8333, 1.0, 0.4211], ["Ga", 0.6667, 0.1667, 0.4211], ["Ga", 0.8333, 0.5, 0.4211], ["Ga", 0.0, 0.8333, 0.4211], ["Ga", 1.0, 0.3333, 0.4211], ["N", 0.0, 0.5, 0.4078], ["N", 0.1667, 0.8333, 0.4078], ["N", 0.0, 0.0, 0.4078], ["N", 0.1667, 0.3333, 0.4078], ["N", 0.3333, 0.6667, 0.4078], ["N", 0.3333, 0.1667, 0.4078], ["N", 0.5, 0.5, 0.4078], ["N", 0.6667, 0.8333, 0.4078], ["N", 0.5, 0.0, 0.4078], ["N", 0.6667, 0.3333, 0.4078], ["N", 0.8333, 0.6667, 0.4078], ["N", 0.8333, 0.1667, 0.4078], ["Ga", 0.0, 0.5, 0.3671], ["Ga", 0.1667, 0.8333, 0.3671], ["Ga", 0.0, 0.0, 0.3671], ["Ga", 0.1667, 0.3333, 0.3671], ["Ga", 0.3333, 0.6667, 0.3671], ["Ga", 0.3333, 0.1667, 0.3671], ["Ga", 0.5, 0.5, 0.3671], ["Ga", 0.6667, 0.8333, 0.3671], ["Ga", 0.5, 0.0, 0.3671], ["Ga", 0.6667, 0.3333, 0.3671], ["Ga", 0.8333, 0.6667, 0.3671], ["Ga", 0.8333, 0.1667, 0.3671], ["N", 0.1667, 0.6667, 0.3538], ["N", 0.3333, 1.0, 0.3538], ["N", 0.1667, 0.1667, 0.3538], ["N", 0.3333, 0.5, 0.3538], ["N", 0.5, 0.8333, 0.3538], ["N", 0.5, 0.3333, 0.3538], ["N", 0.6667, 0.6667, 0.3538], ["N", 0.8333, 1.0, 0.3538], ["N", 0.6667, 0.1667, 0.3538], ["N", 0.8333, 0.5, 0.3538], ["N", 0.0, 0.8333, 0.3538], ["N", 1.0, 0.3333, 0.3538], ["H", 0.3333, 1.0, 0.3326], ["H", 0.1667, 0.1667, 0.3326], ["H", 0.3333, 0.5, 0.3326], ["H", 0.5, 0.8333, 0.3326], ["H", 0.6667, 0.6667, 0.3326], ["H", 0.6667, 0.1667, 0.3326], ["H", 0.8333, 0.5, 0.3326], ["H", 0.0, 0.8333, 0.3326], ["H", 1.0, 0.3333, 0.3326], ["Ga", 0.0009, 0.5108, 0.9982], ["Ga", 0.1809, 0.8332, 0.9996], ["Ga", 0.0033, 0.0023, 0.0062], ["Ga", 0.1738, 0.3431, 0.9975], ["Ga", 0.3413, 0.6663, 0.0012], ["Ga", 0.3302, 0.1696, 0.0002], ["Ga", 0.4959, 0.5181, 0.0013], ["Ga", 0.6613, 0.8373, 0.9963], ["Ga", 0.5026, 0.0069, 0.9996], ["Ga", 0.6661, 0.3398, 0.0068], ["Ga", 0.8321, 0.6726, 0.0017], ["Ga", 0.834, 0.1707, 0.0058], ["N", 0.1714, 0.6647, 0.0137], ["N", 0.3378, 0.0081, 0.0133], ["N", 0.1649, 0.1736, 0.0134], ["N", 0.3268, 0.4964, 0.0166], ["N", 0.5012, 0.8405, 0.013], ["N", 0.4982, 0.3429, 0.0109], ["N", 0.6665, 0.677, 0.0134], ["N", 0.8336, 0.0014, 0.0124], ["N", 0.6695, 0.1739, 0.0149], ["N", 0.8325, 0.5058, 0.0144], ["N", 0.0093, 0.8364, 0.0121], ["N", 0.002, 0.3401, 0.0102], ["Ga", 0.168, 0.6663, 0.054], ["Ga", 0.334, 0.0006, 0.0539], ["Ga", 0.1679, 0.1697, 0.0546], ["Ga", 0.3321, 0.4996, 0.0556], ["Ga", 0.5, 0.8337, 0.0537], ["Ga", 0.4981, 0.3347, 0.0544], ["Ga", 0.666, 0.6683, 0.0541], ["Ga", 0.8314, 0.998, 0.0549], ["Ga", 0.6654, 0.1658, 0.0559], ["Ga", 0.8351, 0.5017, 0.0551], ["Ga", 0.0021, 0.8325, 0.0545], ["Ga", 0.0031, 0.3367, 0.0537], ["N", 0.0, 0.5, 0.0673], ["N", 0.1667, 0.8333, 0.0673], ["N", 0.0, 0.0, 0.0673], ["N", 0.1667, 0.3333, 0.0673], ["N", 0.3333, 0.6667, 0.0673], ["N", 0.3333, 0.1667, 0.0673], ["N", 0.5, 0.5, 0.0673], ["N", 0.6667, 0.8333, 0.0673], ["N", 0.5, 0.0, 0.0673], ["N", 0.6667, 0.3333, 0.0673], ["N", 0.8333, 0.6667, 0.0673], ["N", 0.8333, 0.1667, 0.0673], ["Ga", 0.0, 0.5, 0.1079], ["Ga", 0.1667, 0.8333, 0.1079], ["Ga", 0.0, 0.0, 0.1079], ["Ga", 0.1667, 0.3333, 0.1079], ["Ga", 0.3333, 0.6667, 0.1079], ["Ga", 0.3333, 0.1667, 0.1079], ["Ga", 0.5, 0.5, 0.1079], ["Ga", 0.6667, 0.8333, 0.1079], ["Ga", 0.5, 0.0, 0.1079], ["Ga", 0.6667, 0.3333, 0.1079], ["Ga", 0.8333, 0.6667, 0.1079], ["Ga", 0.8333, 0.1667, 0.1079], ["N", 0.1667, 0.6667, 0.1212], ["N", 0.3333, 1.0, 0.1212], ["N", 0.1667, 0.1667, 0.1212], ["N", 0.3333, 0.5, 0.1212], ["N", 0.5, 0.8333, 0.1212], ["N", 0.5, 0.3333, 0.1212], ["N", 0.6667, 0.6667, 0.1212], ["N", 0.8333, 1.0, 0.1212], ["N", 0.6667, 0.1667, 0.1212], ["N", 0.8333, 0.5, 0.1212], ["N", 0.0, 0.8333, 0.1212], ["N", 1.0, 0.3333, 0.1212], ["Ga", 0.1667, 0.6667, 0.1619], ["Ga", 0.3333, 1.0, 0.1619], ["Ga", 0.1667, 0.1667, 0.1619], ["Ga", 0.3333, 0.5, 0.1619], ["Ga", 0.5, 0.8333, 0.1619], ["Ga", 0.5, 0.3333, 0.1619], ["Ga", 0.6667, 0.6667, 0.1619], ["Ga", 0.8333, 1.0, 0.1619], ["Ga", 0.6667, 0.1667, 0.1619], ["Ga", 0.8333, 0.5, 0.1619], ["Ga", 0.0, 0.8333, 0.1619], ["Ga", 1.0, 0.3333, 0.1619], ["N", 0.0, 0.5, 0.1752], ["N", 0.1667, 0.8333, 0.1752], ["N", 0.0, 0.0, 0.1752], ["N", 0.1667, 0.3333, 0.1752], ["N", 0.3333, 0.6667, 0.1752], ["N", 0.3333, 0.1667, 0.1752], ["N", 0.5, 0.5, 0.1752], ["N", 0.6667, 0.8333, 0.1752], ["N", 0.5, 0.0, 0.1752], ["N", 0.6667, 0.3333, 0.1752], ["N", 0.8333, 0.6667, 0.1752], ["N", 0.8333, 0.1667, 0.1752], ["Ga", 0.0, 0.5, 0.2158], ["Ga", 0.1667, 0.8333, 0.2158], ["Ga", 0.0, 0.0, 0.2158], ["Ga", 0.1667, 0.3333, 0.2158], ["Ga", 0.3333, 0.6667, 0.2158], ["Ga", 0.3333, 0.1667, 0.2158], ["Ga", 0.5, 0.5, 0.2158], ["Ga", 0.6667, 0.8333, 0.2158], ["Ga", 0.5, 0.0, 0.2158], ["Ga", 0.6667, 0.3333, 0.2158], ["Ga", 0.8333, 0.6667, 0.2158], ["Ga", 0.8333, 0.1667, 0.2158], ["N", 0.1667, 0.6667, 0.2291], ["N", 0.3333, 1.0, 0.2291], ["N", 0.1667, 0.1667, 0.2291], ["N", 0.3333, 0.5, 0.2291], ["N", 0.5, 0.8333, 0.2291], ["N", 0.5, 0.3333, 0.2291], ["N", 0.6667, 0.6667, 0.2291], ["N", 0.8333, 1.0, 0.2291], ["N", 0.6667, 0.1667, 0.2291], ["N", 0.8333, 0.5, 0.2291], ["N", 0.0, 0.8333, 0.2291], ["N", 1.0, 0.3333, 0.2291], ["H", 0.3333, 1.0, 0.2503], ["H", 0.1667, 0.1667, 0.2503], ["H", 0.3333, 0.5, 0.2503], ["H", 0.5, 0.8333, 0.2503], ["H", 0.6667, 0.6667, 0.2503], ["H", 0.6667, 0.1667, 0.2503], ["H", 0.8333, 0.5, 0.2503], ["H", 0.0, 0.8333, 0.2503], ["H", 1.0, 0.3333, 0.2503], ["Si", 0.3653, 0.5124, 0.9459], ["Si", 0.7031, 0.2328, 0.8517], ["O", 0.9193, 0.355, 0.9077], ["O", 0.652, 0.3534, 0.6204], ["O", 0.374, 0.8564, 0.876], ["O", 0.8559, 0.8948, 0.7043], ["O", 0.6042, 0.7886, 0.8838], ["O", 0.7509, 0.4483, 0.7784], ["O", 0.4873, 0.4647, 0.9413], ["O", 0.1275, 0.7916, 0.7383], ["Si", 0.8247, 0.4274, 0.9014], ["Si", 0.5807, 0.4502, 0.9167], ["O", 0.3453, 0.5728, 0.8573], ["Ta", 0.8953, 0.6355, 0.941], ["O", 0.0384, 0.6418, 0.7855], ["O", 0.5586, 0.7963, 0.7849], ["Si", 0.3023, 0.8606, 0.9342], ["O", 0.3208, 0.0107, 0.9265], ["O", 0.7724, 0.1224, 0.6169], ["O", 0.565, 0.0613, 0.964], ["O", 0.1814, 0.5169, 0.6624], ["Si", 0.2282, 0.3889, 0.781], ["O", 0.2336, 0.1806, 0.9096], ["N", 0.0798, 0.3537, 0.766], ["O", 0.8908, 0.6447, 0.6995], ["O", 0.3587, 0.2633, 0.7145], ["O", 0.2257, 0.2565, 0.6697], ["Si", 0.5394, 0.9726, 0.6691], ["O", 0.7036, 0.4238, 0.7244], ["O", 0.6748, 0.8961, 0.9603], ["O", 0.0626, 0.8729, 0.8856], ["Si", 0.6898, 0.8365, 0.6943], ["O", 0.9748, 0.5118, 0.7328], ["O", 0.2631, 0.0554, 0.7475], ["O", 0.8182, 0.1853, 0.8594], ["N", 0.624, 0.0932, 0.6961], ["O", 0.842, 0.3771, 0.6876], ["Si", 0.3456, 0.2276, 0.884], ["O", 0.3016, 0.0707, 0.6723], ["N", 0.5547, 0.4483, 0.808], ["O", 0.1749, 0.7476, 0.9137], ["Si", 0.3316, 0.0341, 0.6415], ["O", 0.4934, 0.3079, 0.8998], ["O", 0.0285, 0.5011, 0.6193], ["O", 0.301, 0.935, 0.8313], ["O", 0.3013, 0.6985, 0.6209], ["Ta", 0.407, 0.7028, 0.8868], ["O", 0.9686, 0.0105, 0.6216], ["O", 0.3197, 0.3202, 0.8617], ["Si", 0.7081, 0.4409, 0.811], ["O", 0.6864, 0.6935, 0.682], ["O", 0.9331, 0.6011, 0.8971], ["N", 0.4284, 0.9189, 0.7459], ["Si", 0.1582, 0.6067, 0.6384], ["O", 0.8287, 0.7989, 0.9099], ["O", 0.6219, 0.5684, 0.8927], ["O", 0.4933, 0.3296, 0.6659], ["O", 0.5058, 0.2768, 0.7578], ["Ta", 0.3725, 0.7491, 0.7776], ["Si", 0.0833, 0.6413, 0.7534], ["Si", 0.3468, 0.4448, 0.8398], ["O", 0.2229, 0.3885, 0.9605], ["O", 0.5578, 0.0907, 0.8537], ["Si", 0.5134, 0.3447, 0.6326], ["O", 0.2813, 0.6917, 0.8119], ["O", 0.6121, 0.5593, 0.7545], ["N", 0.7164, 0.0664, 0.917], ["Si", 0.0368, 0.784, 0.6406], ["O", 0.8964, 0.1885, 0.6701], ["N", 0.3463, 0.583, 0.9167], ["Ta", 0.5743, 0.625, 0.789], ["O", 0.1088, 0.7042, 0.655], ["O", 0.4448, 0.6258, 0.9721], ["O", 0.6017, 0.8469, 0.7202], ["O", 0.9665, 0.063, 0.8945], ["O", 0.81, 0.701, 0.9647], ["N", 0.6616, 0.9169, 0.6662], ["O", 0.9678, 0.8373, 0.6634], ["Si", 0.3465, 0.2317, 0.6823], ["Si", 0.3933, 0.9925, 0.8588], ["O", 0.2875, 0.1625, 0.9639], ["O", 0.229, 0.3758, 0.8153], ["Si", 0.9848, 0.9344, 0.9055], ["Si", 0.8533, 0.4916, 0.7102], ["Si", 0.8491, 0.7327, 0.8271], ["O", 0.4492, 0.8606, 0.9282], ["O", 0.9278, 0.7002, 0.6167], ["Si", 0.2326, 0.0852, 0.9354], ["O", 0.2794, 0.287, 0.7668], ["N", 0.5144, 0.528, 0.8263], ["Si", 0.6416, 0.4291, 0.7542], ["O", 0.4715, 0.4517, 0.6197], ["O", 0.8622, 0.2207, 0.7262], ["Ta", 0.8004, 0.9937, 0.6353], ["O", 0.1861, 0.917, 0.6251], ["O", 0.115, 0.3079, 0.6252], ["N", 0.7316, 0.4532, 0.9276], ["O", 0.8004, 0.7706, 0.8562], ["Si", 0.8, 0.214, 0.695], ["O", 0.4636, 0.004, 0.6423], ["O", 0.1108, 0.6924, 0.856], ["O", 0.8184, 0.5723, 0.8296], ["Si", 0.2753, 0.9186, 0.7511], ["Si", 0.7124, 0.73, 0.8846], ["Ta", 0.8676, 0.1663, 0.8962], ["Si", 0.3493, 0.2231, 0.7474], ["Si", 0.5167, 0.9346, 0.7173], ["O", 0.731, 0.3531, 0.8746], ["Si", 0.0833, 0.7364, 0.8859], ["O", 0.0624, 0.9628, 0.936], ["O", 0.3811, 0.1755, 0.6214], ["O", 0.7629, 0.7456, 0.8014], ["Ta", 0.1506, 0.7651, 0.8173], ["O", 0.3689, 0.5521, 0.7772], ["O", 0.7102, 0.3035, 0.8224], ["Si", 0.6047, 0.9709, 0.943], ["O", 0.6837, 0.8333, 0.6161], ["O", 0.3365, 0.0899, 0.8713], ["N", 0.9761, 0.5683, 0.9632], ["O", 0.4145, 0.8639, 0.6895], ["Si", 0.8561, 0.7612, 0.6885], ["O", 0.0149, 0.8264, 0.8217], ["O", 0.2717, 0.8708, 0.7834], ["O", 0.1059, 0.3537, 0.7057], ["Si", 0.0253, 0.3303, 0.7347], ["O", 0.259, 0.8224, 0.9661], ["O", 0.2274, 0.6365, 0.7519], ["Ta", 0.1021, 0.3229, 0.6642]]}, "structure_after_r2scan": {"lattice_angstrom": [[9.567, 5.524, 0.0], [-9.567, 5.524, 0.0], [0.0, 0.0, 48.13]], "sites_fractional": [["Ga", 0.0014, 0.498, 0.5833], ["Ga", 0.1484, 0.8224, 0.5814], ["Ga", 0.9967, 0.0027, 0.5834], ["Ga", 0.157, 0.3289, 0.5883], ["Ga", 0.3278, 0.6672, 0.584], ["Ga", 0.3346, 0.166, 0.5826], ["Ga", 0.494, 0.4953, 0.5833], ["Ga", 0.6683, 0.8291, 0.5793], ["Ga", 0.4992, 0.9973, 0.5793], ["Ga", 0.6665, 0.3385, 0.5832], ["Ga", 0.8446, 0.6708, 0.5816], ["Ga", 0.8273, 0.1638, 0.5809], ["N", 0.1636, 0.6665, 0.5686], ["N", 0.3264, 0.993, 0.5716], ["N", 0.1683, 0.1689, 0.572], ["N", 0.3258, 0.4973, 0.572], ["N", 0.4981, 0.8302, 0.5697], ["N", 0.4971, 0.3301, 0.5689], ["N", 0.6674, 0.6579, 0.5701], ["N", 0.8328, 0.0011, 0.5676], ["N", 0.6613, 0.1689, 0.5696], ["N", 0.8356, 0.4996, 0.5699], ["N", 0.9975, 0.8427, 0.5671], ["N", 0.9966, 0.3286, 0.57], ["Ga", 0.1663, 0.6662, 0.5287], ["Ga", 0.3314, 0.9992, 0.5289], ["Ga", 0.1664, 0.1677, 0.5301], ["Ga", 0.3311, 0.4987, 0.5304], ["Ga", 0.4989, 0.8316, 0.5284], ["Ga", 0.5, 0.3332, 0.5288], ["Ga", 0.6667, 0.6642, 0.5289], ["Ga", 0.8346, 0.0008, 0.528], ["Ga", 0.667, 0.1682, 0.5284], ["Ga", 0.8341, 0.4997, 0.529], ["Ga", 0.9995, 0.8352, 0.5276], ["Ga", 0.0008, 0.3331, 0.5295], ["N", 0.0, 0.5, 0.5157], ["N", 0.1667, 0.8333, 0.5157], ["N", 0.0, 0.0, 0.5157], ["N", 0.1667, 0.3333, 0.5157], ["N", 0.3333, 0.6667, 0.5157], ["N", 0.3333, 0.1667, 0.5157], ["N", 0.5, 0.5, 0.5157], ["N", 0.6667, 0.8333, 0.5157], ["N", 0.5, 0.0, 0.5157], ["N", 0.6667, 0.3333, 0.5157], ["N", 0.8333, 0.6667, 0.5157], ["N", 0.8333, 0.1667, 0.5157], ["Ga", 0.0, 0.5, 0.475], ["Ga", 0.1667, 0.8333, 0.475], ["Ga", 0.0, 0.0, 0.475], ["Ga", 0.1667, 0.3333, 0.475], ["Ga", 0.3333, 0.6667, 0.475], ["Ga", 0.3333, 0.1667, 0.475], ["Ga", 0.5, 0.5, 0.475], ["Ga", 0.6667, 0.8333, 0.475], ["Ga", 0.5, 0.0, 0.475], ["Ga", 0.6667, 0.3333, 0.475], ["Ga", 0.8333, 0.6667, 0.475], ["Ga", 0.8333, 0.1667, 0.475], ["N", 0.1667, 0.6667, 0.4617], ["N", 0.3333, 1.0, 0.4617], ["N", 0.1667, 0.1667, 0.4617], ["N", 0.3333, 0.5, 0.4617], ["N", 0.5, 0.8333, 0.4617], ["N", 0.5, 0.3333, 0.4617], ["N", 0.6667, 0.6667, 0.4617], ["N", 0.8333, 1.0, 0.4617], ["N", 0.6667, 0.1667, 0.4617], ["N", 0.8333, 0.5, 0.4617], ["N", 0.0, 0.8333, 0.4617], ["N", 1.0, 0.3333, 0.4617], ["Ga", 0.1667, 0.6667, 0.4211], ["Ga", 0.3333, 1.0, 0.4211], ["Ga", 0.1667, 0.1667, 0.4211], ["Ga", 0.3333, 0.5, 0.4211], ["Ga", 0.5, 0.8333, 0.4211], ["Ga", 0.5, 0.3333, 0.4211], ["Ga", 0.6667, 0.6667, 0.4211], ["Ga", 0.8333, 1.0, 0.4211], ["Ga", 0.6667, 0.1667, 0.4211], ["Ga", 0.8333, 0.5, 0.4211], ["Ga", 0.0, 0.8333, 0.4211], ["Ga", 1.0, 0.3333, 0.4211], ["N", 0.0, 0.5, 0.4078], ["N", 0.1667, 0.8333, 0.4078], ["N", 0.0, 0.0, 0.4078], ["N", 0.1667, 0.3333, 0.4078], ["N", 0.3333, 0.6667, 0.4078], ["N", 0.3333, 0.1667, 0.4078], ["N", 0.5, 0.5, 0.4078], ["N", 0.6667, 0.8333, 0.4078], ["N", 0.5, 0.0, 0.4078], ["N", 0.6667, 0.3333, 0.4078], ["N", 0.8333, 0.6667, 0.4078], ["N", 0.8333, 0.1667, 0.4078], ["Ga", 0.0, 0.5, 0.3671], ["Ga", 0.1667, 0.8333, 0.3671], ["Ga", 0.0, 0.0, 0.3671], ["Ga", 0.1667, 0.3333, 0.3671], ["Ga", 0.3333, 0.6667, 0.3671], ["Ga", 0.3333, 0.1667, 0.3671], ["Ga", 0.5, 0.5, 0.3671], ["Ga", 0.6667, 0.8333, 0.3671], ["Ga", 0.5, 0.0, 0.3671], ["Ga", 0.6667, 0.3333, 0.3671], ["Ga", 0.8333, 0.6667, 0.3671], ["Ga", 0.8333, 0.1667, 0.3671], ["N", 0.1667, 0.6667, 0.3538], ["N", 0.3333, 1.0, 0.3538], ["N", 0.1667, 0.1667, 0.3538], ["N", 0.3333, 0.5, 0.3538], ["N", 0.5, 0.8333, 0.3538], ["N", 0.5, 0.3333, 0.3538], ["N", 0.6667, 0.6667, 0.3538], ["N", 0.8333, 1.0, 0.3538], ["N", 0.6667, 0.1667, 0.3538], ["N", 0.8333, 0.5, 0.3538], ["N", 0.0, 0.8333, 0.3538], ["N", 1.0, 0.3333, 0.3538], ["H", 0.3333, 1.0, 0.3326], ["H", 0.1667, 0.1667, 0.3326], ["H", 0.3333, 0.5, 0.3326], ["H", 0.5, 0.8333, 0.3326], ["H", 0.6667, 0.6667, 0.3326], ["H", 0.6667, 0.1667, 0.3326], ["H", 0.8333, 0.5, 0.3326], ["H", 0.0, 0.8333, 0.3326], ["H", 1.0, 0.3333, 0.3326], ["Ga", 0.0018, 0.4983, 0.999], ["Ga", 0.1761, 0.8308, 0.9999], ["Ga", 0.0034, 0.0017, 0.0046], ["Ga", 0.172, 0.3371, 0.9987], ["Ga", 0.3425, 0.6601, 0.0015], ["Ga", 0.3271, 0.1626, 0.999], ["Ga", 0.4958, 0.5128, 0.9995], ["Ga", 0.6645, 0.8387, 0.9968], ["Ga", 0.5055, 0.0051, 0.9998], ["Ga", 0.6686, 0.3358, 0.0044], ["Ga", 0.8352, 0.6691, 0.0011], ["Ga", 0.8399, 0.1712, 0.9952], ["N", 0.1727, 0.6627, 0.0131], ["N", 0.3371, 0.0024, 0.013], ["N", 0.167, 0.1696, 0.014], ["N", 0.3305, 0.4935, 0.0168], ["N", 0.5005, 0.8354, 0.0133], ["N", 0.4977, 0.3375, 0.0098], ["N", 0.6682, 0.6725, 0.0119], ["N", 0.8339, 0.9986, 0.0124], ["N", 0.6714, 0.1711, 0.0135], ["N", 0.8344, 0.5023, 0.0142], ["N", 0.008, 0.8348, 0.0128], ["N", 0.005, 0.3346, 0.0126], ["Ga", 0.1675, 0.6651, 0.0536], ["Ga", 0.3343, 0.0003, 0.0535], ["Ga", 0.1674, 0.169, 0.0544], ["Ga", 0.3319, 0.4987, 0.0555], ["Ga", 0.5001, 0.8336, 0.0537], ["Ga", 0.4984, 0.334, 0.0534], ["Ga", 0.6665, 0.6684, 0.0531], ["Ga", 0.8317, 0.9999, 0.0534], ["Ga", 0.6678, 0.166, 0.054], ["Ga", 0.8348, 0.5008, 0.0546], ["Ga", 0.0016, 0.8333, 0.0542], ["Ga", 0.0007, 0.333, 0.0529], ["N", 0.0, 0.5, 0.0673], ["N", 0.1667, 0.8333, 0.0673], ["N", 0.0, 0.0, 0.0673], ["N", 0.1667, 0.3333, 0.0673], ["N", 0.3333, 0.6667, 0.0673], ["N", 0.3333, 0.1667, 0.0673], ["N", 0.5, 0.5, 0.0673], ["N", 0.6667, 0.8333, 0.0673], ["N", 0.5, 0.0, 0.0673], ["N", 0.6667, 0.3333, 0.0673], ["N", 0.8333, 0.6667, 0.0673], ["N", 0.8333, 0.1667, 0.0673], ["Ga", 0.0, 0.5, 0.1079], ["Ga", 0.1667, 0.8333, 0.1079], ["Ga", 0.0, 0.0, 0.1079], ["Ga", 0.1667, 0.3333, 0.1079], ["Ga", 0.3333, 0.6667, 0.1079], ["Ga", 0.3333, 0.1667, 0.1079], ["Ga", 0.5, 0.5, 0.1079], ["Ga", 0.6667, 0.8333, 0.1079], ["Ga", 0.5, 0.0, 0.1079], ["Ga", 0.6667, 0.3333, 0.1079], ["Ga", 0.8333, 0.6667, 0.1079], ["Ga", 0.8333, 0.1667, 0.1079], ["N", 0.1667, 0.6667, 0.1212], ["N", 0.3333, 1.0, 0.1212], ["N", 0.1667, 0.1667, 0.1212], ["N", 0.3333, 0.5, 0.1212], ["N", 0.5, 0.8333, 0.1212], ["N", 0.5, 0.3333, 0.1212], ["N", 0.6667, 0.6667, 0.1212], ["N", 0.8333, 1.0, 0.1212], ["N", 0.6667, 0.1667, 0.1212], ["N", 0.8333, 0.5, 0.1212], ["N", 0.0, 0.8333, 0.1212], ["N", 1.0, 0.3333, 0.1212], ["Ga", 0.1667, 0.6667, 0.1619], ["Ga", 0.3333, 1.0, 0.1619], ["Ga", 0.1667, 0.1667, 0.1619], ["Ga", 0.3333, 0.5, 0.1619], ["Ga", 0.5, 0.8333, 0.1619], ["Ga", 0.5, 0.3333, 0.1619], ["Ga", 0.6667, 0.6667, 0.1619], ["Ga", 0.8333, 1.0, 0.1619], ["Ga", 0.6667, 0.1667, 0.1619], ["Ga", 0.8333, 0.5, 0.1619], ["Ga", 0.0, 0.8333, 0.1619], ["Ga", 1.0, 0.3333, 0.1619], ["N", 0.0, 0.5, 0.1752], ["N", 0.1667, 0.8333, 0.1752], ["N", 0.0, 0.0, 0.1752], ["N", 0.1667, 0.3333, 0.1752], ["N", 0.3333, 0.6667, 0.1752], ["N", 0.3333, 0.1667, 0.1752], ["N", 0.5, 0.5, 0.1752], ["N", 0.6667, 0.8333, 0.1752], ["N", 0.5, 0.0, 0.1752], ["N", 0.6667, 0.3333, 0.1752], ["N", 0.8333, 0.6667, 0.1752], ["N", 0.8333, 0.1667, 0.1752], ["Ga", 0.0, 0.5, 0.2158], ["Ga", 0.1667, 0.8333, 0.2158], ["Ga", 0.0, 0.0, 0.2158], ["Ga", 0.1667, 0.3333, 0.2158], ["Ga", 0.3333, 0.6667, 0.2158], ["Ga", 0.3333, 0.1667, 0.2158], ["Ga", 0.5, 0.5, 0.2158], ["Ga", 0.6667, 0.8333, 0.2158], ["Ga", 0.5, 0.0, 0.2158], ["Ga", 0.6667, 0.3333, 0.2158], ["Ga", 0.8333, 0.6667, 0.2158], ["Ga", 0.8333, 0.1667, 0.2158], ["N", 0.1667, 0.6667, 0.2291], ["N", 0.3333, 1.0, 0.2291], ["N", 0.1667, 0.1667, 0.2291], ["N", 0.3333, 0.5, 0.2291], ["N", 0.5, 0.8333, 0.2291], ["N", 0.5, 0.3333, 0.2291], ["N", 0.6667, 0.6667, 0.2291], ["N", 0.8333, 1.0, 0.2291], ["N", 0.6667, 0.1667, 0.2291], ["N", 0.8333, 0.5, 0.2291], ["N", 0.0, 0.8333, 0.2291], ["N", 1.0, 0.3333, 0.2291], ["H", 0.3333, 1.0, 0.2503], ["H", 0.1667, 0.1667, 0.2503], ["H", 0.3333, 0.5, 0.2503], ["H", 0.5, 0.8333, 0.2503], ["H", 0.6667, 0.6667, 0.2503], ["H", 0.6667, 0.1667, 0.2503], ["H", 0.8333, 0.5, 0.2503], ["H", 0.0, 0.8333, 0.2503], ["H", 1.0, 0.3333, 0.2503], ["Si", 0.3598, 0.4915, 0.946], ["Si", 0.6745, 0.188, 0.8517], ["O", 0.8918, 0.309, 0.907], ["O", 0.6601, 0.3665, 0.621], ["O", 0.338, 0.8224, 0.8787], ["O", 0.852, 0.8633, 0.7018], ["O", 0.5764, 0.7494, 0.8819], ["O", 0.7401, 0.4148, 0.78], ["O", 0.4895, 0.4527, 0.9429], ["O", 0.1221, 0.7637, 0.7368], ["Si", 0.7984, 0.383, 0.9008], ["Si", 0.5766, 0.427, 0.918], ["O", 0.3209, 0.5391, 0.8566], ["Ta", 0.9243, 0.5966, 0.9401], ["O", 0.0281, 0.6129, 0.7837], ["O", 0.5473, 0.7649, 0.784], ["Si", 0.2698, 0.8323, 0.9336], ["O", 0.2975, 0.9827, 0.9238], ["O", 0.7774, 0.1143, 0.6177], ["O", 0.534, 0.0323, 0.9625], ["O", 0.1934, 0.5031, 0.6621], ["Si", 0.2173, 0.3575, 0.7813], ["O", 0.2178, 0.1601, 0.9096], ["N", 0.0721, 0.3291, 0.7661], ["O", 0.8791, 0.6121, 0.6998], ["O", 0.366, 0.262, 0.7167], ["O", 0.2316, 0.2438, 0.6709], ["Si", 0.5427, 0.9524, 0.669], ["O", 0.6999, 0.3876, 0.726], ["O", 0.6536, 0.8742, 0.9602], ["O", 0.0321, 0.8295, 0.8836], ["Si", 0.6849, 0.8091, 0.6931], ["O", 0.9726, 0.4797, 0.7318], ["O", 0.2583, 0.0295, 0.7447], ["O", 0.7938, 0.1455, 0.858], ["N", 0.624, 0.0675, 0.6965], ["O", 0.8356, 0.3496, 0.6868], ["Si", 0.3357, 0.2053, 0.8854], ["O", 0.3339, 0.0788, 0.6759], ["N", 0.5369, 0.4155, 0.8082], ["O", 0.1321, 0.7089, 0.9148], ["Si", 0.3507, 0.0382, 0.6447], ["O", 0.4771, 0.2783, 0.9035], ["O", 0.037, 0.4894, 0.6196], ["O", 0.2801, 0.9037, 0.8318], ["O", 0.3067, 0.6909, 0.6209], ["Ta", 0.382, 0.668, 0.8861], ["O", 0.9726, 0.9965, 0.6218], ["O", 0.3155, 0.2991, 0.8625], ["Si", 0.6869, 0.4049, 0.812], ["O", 0.6723, 0.66, 0.6815], ["O", 0.9152, 0.552, 0.894], ["N", 0.4207, 0.8892, 0.7451], ["Si", 0.167, 0.5936, 0.6389], ["O", 0.8001, 0.7692, 0.9087], ["O", 0.6053, 0.533, 0.8919], ["O", 0.5031, 0.3398, 0.6672], ["O", 0.4969, 0.2415, 0.7592], ["Ta", 0.3636, 0.7198, 0.7771], ["Si", 0.0798, 0.6154, 0.7523], ["Si", 0.3342, 0.4162, 0.8397], ["O", 0.2249, 0.3659, 0.9618], ["O", 0.5326, 0.0426, 0.8541], ["Si", 0.5176, 0.348, 0.6337], ["O", 0.2694, 0.6638, 0.8111], ["O", 0.6011, 0.5219, 0.7548], ["N", 0.6787, 0.0215, 0.9145], ["Si", 0.0574, 0.7764, 0.6413], ["O", 0.898, 0.1644, 0.6705], ["N", 0.3326, 0.551, 0.9159], ["Ta", 0.5604, 0.5905, 0.7889], ["O", 0.1173, 0.6883, 0.6565], ["O", 0.4344, 0.612, 0.9711], ["O", 0.5983, 0.8194, 0.7192], ["O", 0.9444, 0.0275, 0.8921], ["O", 0.852, 0.6766, 0.9634], ["N", 0.6633, 0.8959, 0.6655], ["O", 0.9422, 0.7864, 0.6597], ["Si", 0.361, 0.2347, 0.6844], ["Si", 0.368, 0.959, 0.8599], ["O", 0.2507, 0.1127, 0.9646], ["O", 0.2169, 0.3426, 0.8154], ["Si", 0.9574, 0.8964, 0.9035], ["Si", 0.8448, 0.4594, 0.7101], ["Si", 0.8304, 0.6968, 0.8268], ["O", 0.4115, 0.8205, 0.9309], ["O", 0.9935, 0.7169, 0.6107], ["Si", 0.2072, 0.0544, 0.9341], ["O", 0.2669, 0.2524, 0.7679], ["N", 0.5022, 0.5035, 0.8266], ["Si", 0.6332, 0.394, 0.7553], ["O", 0.4675, 0.4475, 0.6202], ["O", 0.8592, 0.1994, 0.7263], ["Ta", 0.8091, 0.9881, 0.6362], ["O", 0.2009, 0.9232, 0.632], ["O", 0.1128, 0.291, 0.6259], ["N", 0.7268, 0.4278, 0.9278], ["O", 0.7783, 0.7377, 0.8551], ["Si", 0.7982, 0.1886, 0.6952], ["O", 0.4763, 0.9995, 0.6428], ["O", 0.094, 0.6555, 0.8542], ["O", 0.7981, 0.5359, 0.8308], ["Si", 0.2691, 0.8923, 0.75], ["Si", 0.6884, 0.6943, 0.8834], ["Ta", 0.8366, 0.1215, 0.8951], ["Si", 0.3432, 0.197, 0.7481], ["Si", 0.5126, 0.9074, 0.7169], ["O", 0.6969, 0.3037, 0.8753], ["Si", 0.0563, 0.6956, 0.8834], ["O", 0.04, 0.9337, 0.9331], ["O", 0.3937, 0.1756, 0.6235], ["O", 0.7503, 0.7109, 0.8003], ["Ta", 0.137, 0.7364, 0.816], ["O", 0.3567, 0.5207, 0.7772], ["O", 0.6788, 0.2623, 0.823], ["Si", 0.5753, 0.9398, 0.9425], ["O", 0.692, 0.8289, 0.6162], ["O", 0.324, 0.0685, 0.8713], ["N", 0.9755, 0.4992, 0.9612], ["O", 0.4143, 0.8407, 0.6882], ["Si", 0.8416, 0.7232, 0.6868], ["O", 0.9967, 0.789, 0.8216], ["O", 0.262, 0.8461, 0.7826], ["O", 0.1, 0.3409, 0.7057], ["Si", 0.0185, 0.3189, 0.735], ["O", 0.1916, 0.7966, 0.9631], ["O", 0.2224, 0.6091, 0.7505], ["Ta", 0.1066, 0.3087, 0.6655]]}, "definitions": "The barrier for holes is the channel's valence edge less the insulator's, and that for electrons is the insulator's conduction edge less the channel's. By our own rule, the glass's valence edge passes over one filled level for every 20 anions, which in oxides usually puts it 0.2 to 0.7 eV under the highest, and with nitrogen can put it further. Its conduction edge passes over up to as many empty levels that are spread over fewer than ten atoms.", "run_times": ["r²SCAN and HSE06 on the channel's crystal (4 atoms): 11 s on 16 vCPUs (Intel Xeon).", "melt, quench and vibrations of the glass with PET-MAD, 6 runs (120 atoms): 2,368 to 2,620 s each on 4 vCPUs (AMD EPYC).", "r²SCAN relaxation of the glass in the DFT code, 6 runs (120 atoms): 159 to 442 s each on 16 vCPUs (AMD EPYC, Intel Xeon).", "levels of the glass in the DFT code, once with HSE06 and twice with dielectric-dependent PBE0, 6 runs (120 atoms): 275 to 693 s each on 16 vCPUs (AMD EPYC, Intel Xeon).", "melt and quench of the insulator on the channel with PET-MAD, 10 runs (296 atoms): 1,007 to 1,860 s each on 16 vCPUs (AMD EPYC, Intel Xeon).", "r²SCAN relaxation of the stack in the DFT code, 10 runs (386 atoms): 314 to 884 s each on 16 vCPUs (AMD EPYC, Intel Xeon)."]}